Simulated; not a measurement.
{"formula": "TiNb2Mo", "space_group": "Fm-3m", "property": "magnetic moments under pressure", "method": {"name": "r²SCAN, from cells of slightly less and more volume with the shape and atoms relaxed, at 0 K", "program": "dft", "known_error": "In our tests of r²SCAN on three strongly magnetic metals, the net moment's fall with pressure was within 12% of the measured one in two of them, but three times too small in YFe₂, and in 29 crystals whose d ln m/d ln V was 1 or more, another meta-GGA found no magnetic order in half, and typically differed by a factor of two in the rest."}, "notes": ["The remaining notes are on the crystal's structure and ground state.", "r²SCAN can give a metal moments that are too large, or that the real one lacks, and can choose the wrong order."], "caution": "The crystal's structure or ground state is in some doubt; see the notes after the results.", "values": {"log_moment_slope_with_log_volume": 3.72, "hydrostatic_bulk_modulus_GPa": 172}, "structure": {"cell": {"a": 6.485}, "sites": [["Ti", "4a", 0, 0, 0], ["Nb", "8c", 0.25, 0.25, 0.25], ["Mo", "4b", 0.5, 0.5, 0.5]], "relaxed_in": "r²SCAN", "starting_structure": "a calculated one from the Alexandria database"}, "ground_state": {"method": "r²SCAN", "program": "dft", "energy_above_hull_meV_per_atom": 51, "magnetic_order": "antiferromagnetic"}, "notes_on_the_results": {"notes": ["With 2% less and more volume (steps of 0.02 in ln V), and the shape and atoms relaxed, in the same magnetic order, the pressure changes by +3.54 and −3.32 GPa, which is a bulk modulus of 172 GPa.", "The integral of the spin density's size, which is 0.32 μB per atom, changes by −7.93% when squeezed and by +6.93% when stretched, so d ln m/d ln V is 3.72.", "The remaining notes are on the crystal's structure and ground state.", "Another structure of this formula, one from Alexandria in space group Immm, lies 35 meV per atom below the crystal.", "In its magnetic order, a distortion strains the crystal by up to 1.0%, which is averaged out in the structure that is given."]}, "run_times": {"this_property": ["r²SCAN relaxation in a fixed cell, 7 runs (8 atoms, 864 k-points, spin-polarised): from 18 s to 44 s (both of those: 1 step) on 16 vCPUs (Intel Xeon), summing to 3.1 min."]}}